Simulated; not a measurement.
{"formula": "AgAuCl4", "space_group": "C2/c", "property": "band gap under pressure", "method": {"name": "r²SCAN+rVV10, from cells of slightly less and more volume with the shape and atoms relaxed, at 0 K", "program": "dft", "known_error": "In our tests of r²SCAN on nine mostly stiff crystals without moments, the gap's dE/d ln V was on average 1.0 eV from the measured one and its dE/dP 7 meV per GPa, though a soft crystal's error per GPa can be many times that."}, "notes": ["Its molecules, chains or layers are only weakly bound to one another, so the modulus, and any slope per GPa, is rough.", "The slopes leave out spin–orbit coupling, which can change them.", "The remaining notes are on the crystal's structure and ground state.", "r²SCAN+rVV10 puts Cu's and Ag's filled d levels too high, so such a compound's gap is typically 1 to 2 eV too narrow, and can close."], "structure": {"cell": {"a": 12.405, "b": 4.024, "c": 13.041, "beta": 117.84}, "sites": [["Ag", "4e", 0, 0.4836, 0.25], ["Au", "4a", 0, 0, 0], ["Cl", "8f", 0.1206, 0.016, 0.4087], ["Cl", "8f", 0.1404, 0.3197, 0.6502]], "relaxed_in": "r²SCAN+rVV10", "starting_structure": "a measured one from the Crystallography Open Database"}, "values": {"gap_slope_with_pressure_meV_per_GPa": -105, "gap_slope_with_log_volume_eV": 2.03, "least_direct_gap_slope_with_log_volume_eV": 2.03, "hydrostatic_bulk_modulus_GPa": 19.4}, "ground_state": {"method": "r²SCAN+rVV10", "program": "dft", "energy_above_hull_meV_per_atom": 0, "band_gap_eV": 0.71, "band_gap_with_spin_orbit_eV": 0.74, "magnetic_order": "none"}, "notes_on_the_results": {"notes": ["With 2% less and more volume (steps of 0.02 in ln V), and the shape and atoms relaxed, the pressure changes by +0.43 and −0.35 GPa, which is a bulk modulus of 19.4 GPa. Each 1% of volume changes a by 0.43%, b by 0.40% and c by 0.11%, and the angles too.", "The r²SCAN+rVV10 gap changes by −40 meV when squeezed and by +42 meV when stretched, so dE/d ln V is 2.03 eV and dE/dP is −104.6 meV per GPa.", "The gap stays direct, so the least direct gap has nearly the same slope."]}, "run_times": {"this_property": ["r²SCAN+rVV10 relaxation in a fixed cell, 9 runs (12 atoms, 162 k-points): from 11 s (1 step) to 27 s (4 steps) on 16 vCPUs, summing to 2.8 min.", "r²SCAN+rVV10 single point with band energies, 3 runs (12 atoms, bands at 50 k-points): from 9 s to 16 s (both of those: 108 k-points) on 16 vCPUs (AMD EPYC), summing to 35 s.", "Together these used 55 vCPU-minutes."]}}